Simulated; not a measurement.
{"material": "amorphous Ge₂₅Si₉Se₅₀Te₁₆", "family": "selector and phase-change alloys", "design": {"base": "Se", "second": "Ge", "second_percent": 25, "third": "Si", "third_percent": 9, "fourth": "Te", "fourth_percent": 16}, "nominal_atomic_percent": {"Ge": 25.0, "Se": 50.0, "Si": 9.0, "Te": 16.0}, "method": "One cell of this glass, which learned potentials quenched from the melt and DFT then relaxed. One cell's values scatter about the glass's. The melts were cooled under a load, which was chosen to bring six trial glasses near their measured densities. So fast a quench leaves more disorder than a real glass has, and the composition may really crystallise or unmix. VASP then calculated the cells in r²SCAN+rVV10 at one k-point, without spin. A cell counts as relaxed if no force is over 0.15 eV/Å. A learned potential proposes how the ions follow a strain or a field, and directions in which it slides are pinned. That can leave one cell's modulus a fifth too high. The moduli are Voigt's averages, an upper bound. Neighbours are counted within 0.4 Å of the sum of their covalent radii but not across four-membered rings, and their means are over the atoms. The mean bond length averages each kind of bond's median. The formation energy is from the elements' crystals and molecules, whose runs had their own cutoff and k-meshes, with no correction. The electrons' responses are plain r²SCAN's. The spectrum is of independent electrons on a finer mesh, with the empty bands raised by HSE06's shift. Tauc's line is fitted where α is 100,000 to 400,000 per cm. The index is at 1550 nm, from that spectrum alone. The index leaves out the defects' absorption, below the Tauc gap or under 0.25 eV in r²SCAN. A nearly gapless cell's index can be a fifth from the others'.", "check_against_measurements": {"summary": "Against measurements on chalcogenide films and glasses, this method's mean error, and its root-mean-square error in a change, were: density 3% low and 4% (32 cases, and 1 with no value); Young's modulus 14% low and 20% (32 cases); index 7% high and 11% (18 cases); dielectric constant κ 4% high and 24% (8 cases, and 2 with no value); Tauc gap 22% low and 29% (27 cases). Over amorphous materials of all sorts, they were 1% high and 2% for 50 bond lengths, and 1% high and 13% for 53 coordination numbers. Between like materials the Tauc gap did no better than predicting no change. There were too few cases to judge dielectric constant κ. No formation energy or thermal conductivity was compared.", "properties": {"density": {"bar": "met", "least_change_taken_as_resolved": "10%"}, "Young's modulus": {"bar": "missed, with an error in a change of 20%, against a bar of 13% and 44% for predicting no change", "least_change_taken_as_resolved": "22%"}, "refractive index": {"bar": "missed, with an error in a change of 11%, against a bar of 3.5% and 22% for predicting no change", "least_change_taken_as_resolved": "13%"}, "mean bond length": {"bar": "missed, with an error in a change of 2.7% among films, against a bar of 2% and 22% for predicting no change", "least_change_taken_as_resolved": "4%"}, "mean coordination number": {"bar": "missed, with an error in a change of 13% (15% among films), against a bar of 10% and 69% for predicting no change", "least_change_taken_as_resolved": "17%"}}, "failed": {"Tauc gap, between like materials": "an error in a change of 29%, against a bar of 9% and 24% for predicting no change"}}, "atoms_in_the_cell": {"Ge": 25, "Se": 50, "Si": 9, "Te": 16}, "density_g_per_cm3": 4.382, "youngs_modulus_gpa": 20.166, "mean_coordination": 2.68, "mean_bond_length_angstrom": 2.426, "formation_energy_ev_per_atom": -0.184, "bulk_modulus_gpa": 15.356, "shear_modulus_gpa": 7.87, "failures": [], "structure_from_the_learned_potential": {"cubic_cell_side_angstrom": 14.462, "positions_angstrom": {"Ge": [[0.925, 4.257, 4.364], [3.226, 9.24, 1.357], [2.181, 6.191, 13.434], [4.266, 0.238, 11.915], [13.895, 0.148, 2.649], [12.049, 10.208, 0.266], [6.81, 0.898, 14.024], [4.617, 8.888, 12.293], [13.365, 8.377, 8.871], [7.266, 11.872, 13.41], [13.938, 12.293, 1.798], [9.198, 5.088, 9.759], [12.466, 9.434, 5.44], [6.132, 1.998, 1.697], [8.184, 7.642, 11.988], [0.058, 3.093, 9.069], [6.836, 4.634, 6.958], [11.589, 6.3, 1.055], [7.138, 10.324, 3.802], [0.969, 7.629, 5.972], [12.862, 14.248, 8.47], [2.607, 1.492, 2.876], [13.581, 5.077, 7.696], [1.695, 9.538, 13.719], [12.043, 3.07, 3.363]], "Se": [[12.721, 8.34, 1.598], [7.525, 5.579, 13.005], [7.42, 13.117, 7.27], [3.9, 2.389, 1.11], [10.271, 8.83, 4.323], [2.446, 11.993, 6.284], [4.723, 13.268, 10.015], [14.355, 14.093, 4.913], [11.684, 0.882, 2.391], [2.895, 10.458, 11.822], [9.442, 6.451, 2.07], [0.579, 1.955, 1.725], [13.273, 12.068, 7.65], [9.893, 11.549, 9.252], [10.037, 3.427, 11.239], [2.341, 3.532, 9.881], [8.875, 8.699, 14.018], [10.814, 0.505, 7.444], [7.903, 7.846, 7.44], [11.466, 8.471, 7.533], [5.356, 9.228, 0.021], [4.891, 5.786, 6.181], [9.717, 3.283, 3.984], [4.935, 9.525, 7.351], [8.187, 0.609, 10.015], [13.736, 6.305, 9.866], [13.602, 2.643, 11.25], [6.662, 4.266, 2.269], [1.519, 5.396, 6.699], [5.097, 11.491, 4.1], [2.708, 2.537, 4.944], [13.071, 9.923, 10.711], [1.503, 3.916, 13.665], [2.869, 13.578, 2.709], [13.519, 7.272, 4.684], [0.684, 10.806, 3.194], [0.37, 0.949, 8.016], [9.655, 3.07, 0.264], [6.828, 2.421, 6.145], [9.922, 7.276, 10.404], [11.622, 11.826, 1.961], [0.85, 9.166, 7.744], [6.215, 0.39, 3.458], [13.042, 4.594, 1.806], [13.357, 2.964, 5.274], [2.765, 8.468, 4.556], [1.904, 0.494, 12.175], [11.445, 6.108, 13.18], [0.403, 7.705, 12.88], [12.533, 13.659, 10.758]], "Si": [[12.184, 11.705, 9.607], [1.361, 2.709, 11.733], [5.953, 7.799, 6.242], [9.667, 4.68, 13.094], [6.35, 14.415, 8.853], [1.514, 12.636, 4.295], [3.782, 10.287, 5.535], [8.904, 4.254, 2.078], [9.264, 13.659, 8.552]], "Te": [[8.116, 11.533, 1.636], [9.072, 10.741, 5.473], [6.636, 9.259, 10.694], [5.743, 2.358, 12.107], [6.651, 4.873, 9.522], [8.939, 14.017, 13.49], [8.508, 13.913, 3.053], [6.446, 7.831, 3.756], [14.228, 11.475, 13.725], [3.982, 6.473, 11.599], [8.921, 6.04, 5.914], [5.013, 13.384, 14.099], [2.843, 6.585, 1.414], [10.23, 10.492, 12.868], [10.407, 4.354, 7.614], [4.936, 1.628, 7.655]]}}, "structure_relaxed_by_dft": {"cubic_cell_side_angstrom": 14.508, "positions_angstrom": {"Ge": [[0.841, 4.285, 4.456], [3.287, 9.268, 1.357], [2.144, 6.268, 13.472], [4.269, 0.252, 11.925], [13.877, 0.089, 2.681], [12.322, 10.007, 0.106], [6.811, 0.847, 14.104], [4.682, 8.913, 12.339], [13.393, 8.419, 8.983], [7.114, 11.852, 13.385], [13.922, 12.289, 1.781], [9.07, 5.075, 9.891], [12.565, 9.512, 5.498], [6.131, 1.958, 1.737], [8.234, 7.688, 12.148], [14.452, 3.285, 9.103], [6.823, 4.621, 6.955], [11.624, 6.268, 1.12], [7.206, 10.373, 3.863], [0.995, 7.613, 6.057], [12.925, 14.418, 8.364], [2.556, 1.474, 2.884], [13.475, 5.269, 7.712], [1.814, 9.597, 13.758], [12.034, 3.039, 3.443]], "Se": [[12.898, 8.225, 1.615], [7.525, 5.632, 13.157], [7.454, 13.165, 7.286], [3.888, 2.361, 1.123], [10.377, 8.846, 4.383], [2.434, 11.989, 6.315], [4.889, 13.264, 10.112], [14.442, 14.169, 4.946], [11.666, 0.84, 2.52], [3.015, 10.547, 11.872], [9.459, 6.463, 2.095], [0.529, 1.862, 1.687], [13.397, 12.223, 7.588], [10.008, 11.619, 9.147], [9.933, 3.404, 11.36], [2.253, 3.709, 9.868], [8.96, 9.042, 13.997], [10.849, 0.522, 7.294], [7.986, 7.843, 7.519], [11.526, 8.574, 7.623], [5.43, 9.253, 0.034], [4.92, 5.848, 6.169], [9.696, 3.269, 4.027], [4.985, 9.556, 7.385], [8.305, 0.655, 9.972], [13.657, 6.352, 10.002], [13.625, 2.737, 11.322], [6.65, 4.231, 2.314], [1.507, 5.364, 6.754], [5.125, 11.497, 4.152], [2.66, 2.554, 4.94], [13.36, 10.225, 10.691], [1.622, 3.943, 13.684], [2.85, 13.596, 2.742], [13.59, 7.308, 4.751], [0.613, 10.833, 3.23], [0.367, 1.149, 8.024], [9.63, 3.048, 0.314], [6.7, 2.422, 6.087], [9.917, 7.23, 10.515], [11.617, 11.729, 1.63], [0.869, 9.142, 7.854], [6.173, 0.304, 3.457], [13.036, 4.509, 1.842], [13.306, 2.975, 5.379], [2.743, 8.497, 4.59], [1.903, 0.552, 12.04], [11.468, 6.058, 13.291], [0.441, 7.851, 12.832], [12.527, 13.861, 10.665]], "Si": [[12.278, 11.891, 9.535], [1.351, 2.799, 11.724], [6.039, 7.828, 6.297], [9.641, 4.691, 13.211], [6.433, 14.468, 8.886], [1.498, 12.65, 4.33], [3.799, 10.29, 5.574], [8.905, 4.257, 2.12], [9.344, 13.739, 8.49]], "Te": [[8.035, 11.566, 1.623], [9.162, 10.766, 5.521], [6.684, 9.199, 10.715], [5.778, 2.333, 12.167], [6.539, 4.871, 9.531], [8.871, 13.986, 13.477], [8.482, 13.89, 3.079], [6.54, 7.868, 3.818], [14.411, 11.529, 13.788], [3.992, 6.509, 11.678], [9.003, 6.048, 5.985], [4.926, 13.444, 14.146], [2.763, 6.637, 1.423], [10.842, 9.997, 12.486], [10.352, 4.322, 7.802], [4.926, 1.561, 7.682]]}}, "run_times": ["melt and quench on a learned NEP in LAMMPS, and an anneal on PET-MAD-S 1.6, 6 runs (100 atoms): 767 to 1,126 s each on 4 vCPUs (AMD EPYC, Intel Xeon).", "r²SCAN+rVV10 relaxation in VASP, 6 runs (100 atoms): 243 to 1,997 s each on 16 vCPUs (AMD EPYC, Intel Xeon).", "r²SCAN response to a field in VASP, 4 runs (100 atoms): 1,184 to 3,206 s each on 16 vCPUs (AMD EPYC, Intel Xeon).", "r²SCAN+rVV10 force constants in VASP, 4 runs (100 atoms): 632 to 848 s each on 16 vCPUs (AMD EPYC, Intel Xeon).", "r²SCAN+rVV10 elastic constants in VASP, 6 runs (100 atoms): 619 to 1,487 s each on 16 vCPUs (AMD EPYC, Intel Xeon).", "HSE06 levels in VASP, 4 runs (100 atoms): 158 to 228 s each on 16 vCPUs (AMD EPYC).", "r²SCAN optical spectrum in VASP, 4 runs (100 atoms): 408 to 918 s each on 16 vCPUs (AMD EPYC, Intel Xeon)."]}